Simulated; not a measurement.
{"material": "amorphous In₅₆Zn₂₈Al₁₆ oxide", "nominal_atomic_percent": {"Al": 6.78, "In": 23.73, "O": 57.63, "Zn": 11.86}, "how_its_cells_were_made": "The learned potential PET-MAD-S 1.6 cooled 6 melts of about 98 atoms (starting temperature 3200 to 3500 K) at 71 to 220 K/ps, with its pressure corrected to DFT's, to 45% of their starting temperature, and then to 300 K in a few ps. VASP, in r²SCAN+rVV10 without spin, then relaxed each glass's atoms and volume at 0 K. Springs kept the hot anions from pairing. So fast a quench leaves more disorder than a real glass has, and the composition may really crystallise or unmix.", "cells": 6, "density": {"method": "The volume that VASP's r²SCAN+rVV10 gave after the learned potential's quench.", "known_error": "It was 4% from the measured density (root mean square) in 45 oxide glasses and dense films.", "g_per_cm3": 6.07}, "thermal_conductivity": {"method": "Calculated by the harmonic theory of Allen and Feldman, in r²SCAN+rVV10 without spin, by our plane-wave PAW DFT code. That relaxed each cell's atoms again at its volume, to 0.003 eV/Å, and found its force constants by perturbation theory, at 500 eV and Γ. They were interpolated to 4×4×4 wavevectors, with the long-ranged forces of the Born charges. A mode's diffusivity sums its couplings to the others by the heat flux, and we gave that sum's delta function a Gaussian's standard deviation of 1 to 1.1 meV, which is four spacings of the lower half of the modes. The modes have Bose–Einstein statistics, and the structure is frozen at every temperature. Anharmonicity, the long free paths of sound waves, any electrons' heat and a film's interfaces are left out.", "known_error": "It usually reads low, and it failed its check on films. For about 55 bulk oxide glasses at room temperature, it gave a median 0.8 of the measured value, and 0.65 to 1.1 for eight in ten. About a quarter of those were measured as diffusivities, which we multiplied by our own heat capacities. For 19 oxide and nitride films the median was 0.8 too, but that range was 0.5 to 1.6, and it predicted the changes between one laboratory's films no better than assuming none. In–Zn and In–Ga–Zn oxides read 0.45 to 0.75, and no oxide of Hf or Zr could be checked. Other temperatures are nearly unchecked, and the cold values can be much lower still, as Si₃N₄'s was at 100 K.", "numerical_tests": "In tests on three to fourteen oxide cells each, other k-points, a higher cutoff or HSE06 moved the value at 300 K by under 2%. Twice the atoms moved Al₂O₃'s by 2%, and SiO₂'s by −1 ± 8%. VASP's force constants, with our own sum, agreed within 3% in two cells.", "cautions": ["Some of these results are doubtful; see the notes after them."], "at_300_k_w_per_m_k": 0.767, "its_standard_error_over_the_cells": 0.01, "by_cell_at_300_k_w_per_m_k": {"1": 0.75, "2": 0.82, "3": 0.771, "4": 0.774, "5": 0.762, "6": 0.728}, "thermal_diffusivity_at_300_k_mm2_per_s": 0.301, "by_temperature_w_per_m_k": {"100 K": 0.436, "150 K": 0.57, "200 K": 0.662, "250 K": 0.725, "300 K": 0.767, "400 K": 0.819, "500 K": 0.847, "600 K": 0.863}, "notes_on_the_results": {"cautions": ["In cells 4 and 5, some interpolated modes away from Γ are imaginary, and are left out."]}}, "minimum_thermal_conductivity": {"method": "Cahill and Pohl's formula, for comparison, with the speeds of sound from Voigt's averages of VASP's r²SCAN+rVV10 elastic constants. For those a learned potential proposed how the ions follow a strain.", "known_error": "For about 75 oxides and nitrides, the value at 300 K was a median 1.0 times the measured one, and 0.7 to 1.6 for eight in ten. Such cells' Young's moduli average about a fifth under the measured ones, so the speeds are probably a tenth low.", "longitudinal_and_transverse_speeds_km_per_s": [5.12, 2.54], "at_300_k_w_per_m_k": 0.93, "at_high_temperature_w_per_m_k": 1.0}, "thermodynamics": {"method": "Our harmonic sums over the same r²SCAN+rVV10 modes of our DFT code, at constant volume.", "known_error": "They weren't checked against measurements. They leave out anharmonicity, expansion, the glass transition and the configurational entropy.", "heat_capacity_j_per_g_k": {"100 K": 0.187, "150 K": 0.272, "200 K": 0.337, "250 K": 0.385, "300 K": 0.42, "400 K": 0.464, "500 K": 0.488, "600 K": 0.503}, "vibrational_entropy_at_300_k_j_per_k_and_mole_of_atoms": 21.5, "zero_point_energy_mev_per_atom": 64.0}, "vibrations": {"method": "Our sums over the same harmonic r²SCAN+rVV10 modes and Allen–Feldman diffusivities of our DFT code, with the cells pooled. A participation ratio is 1 where all atoms share a mode's energy equally.", "known_error": "They weren't checked against measurements. In four cells of various glasses, VASP's wavenumbers agreed within about 5 cm⁻¹ (root mean square). So small a cell describes the lowest band poorly, and overstates a localised mode's participation ratio.", "columns": ["per cent of the modes", "their mean diffusivity in mm²/s", "per cent of the conductivity at 300 K", "their mean participation ratio at Γ", "per cent of the infrared intensity at Γ, by the Born charges of every cell"], "by_wavenumber_per_cm": {"0 to 50": [2.0, 0.807, 6.9, 0.16, 0.6], "50 to 100": [9.2, 0.454, 17.7, 0.27, 1.5], "100 to 150": [12.0, 0.395, 19.6, 0.31, 2.4], "150 to 200": [9.7, 0.359, 14.0, 0.35, 4.0], "200 to 250": [8.1, 0.261, 8.2, 0.37, 5.4], "250 to 300": [6.3, 0.19, 4.4, 0.32, 7.2], "300 to 350": [6.8, 0.211, 5.1, 0.31, 9.3], "350 to 400": [7.1, 0.239, 5.6, 0.3, 12.9], "400 to 450": [6.8, 0.261, 5.5, 0.29, 13.6], "450 to 500": [6.5, 0.246, 4.5, 0.28, 10.7], "500 to 550": [6.2, 0.224, 3.6, 0.25, 7.7], "550 to 600": [5.9, 0.177, 2.5, 0.2, 5.3], "600 to 650": [4.5, 0.118, 1.1, 0.13, 4.0], "650 to 700": [2.7, 0.101, 0.5, 0.1, 3.5], "700 to 750": [2.5, 0.076, 0.3, 0.07, 4.1], "750 to 800": [2.1, 0.074, 0.2, 0.07, 4.2], "800 to 850": [1.3, 0.066, 0.1, 0.05, 2.7], "850 to 900": [0.3, 0.034, 0.0, 0.03, 0.8]}}, "dielectric_response": {"method": "Perturbation theory in r²SCAN+rVV10 by our DFT code, on a shifted 2×2×2 mesh, with the ions' part from the harmonic modes at Γ. One soft mode can dominate that part in a cell, so these are medians over every cell.", "known_error": "These weren't themselves checked against measurements. In 356 oxide cells both constants were a median 2% above those of a method in VASP, whose static constant erred by about 25% against measured oxides. That one was 1.6 to 1.8 times too high for five of nine films with much La or Zr, and only 0.4 to 0.6 of the four highest measured constants, those of Nb₂O₅, SrTa₂O₆, LaLuO₃ and a bismuth borate.", "electronic_dielectric_constant": 4.18, "static_dielectric_constant": 18.1, "mean_born_charges_e": {"Al": 2.77, "In": 3.21, "O": -2.09, "Zn": 2.12}}, "notes_on_the_results": {"remarks": ["1 of the 6 melts showed Bragg peaks at first, and ended amorphous only when cooled again, faster."]}, "run_times": ["r²SCAN+rVV10 relaxation, perturbation theory with a field and Allen–Feldman sums in our DFT code, 6 runs (97 to 99 atoms): 505 to 701 s each on 16 vCPUs (AMD EPYC)."]}